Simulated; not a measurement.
{"formula": "CaLa2Se4", "space_group": "Cmcm", "property": "effective masses", "method": {"name": "r²SCAN+rVV10 without spin–orbit coupling or phonons, as the bare bands' conductivity masses, averaged over each edge's carriers at 300 K", "program": "The DFT code and BoltzTraP2 26.3.1", "known_error": "In our tests against HSE06 with spin–orbit coupling, r²SCAN's mean masses were 8% off for the electrons of 12 semiconductors and 13% off for the holes of nine, which were mostly too light."}, "notes": ["A carrier's mass is the harmonic mean over directions.", "The distance to the next band is the least at one k-point, among the states within 0.1 eV of the edge.", "Coordinates of k are in the reciprocal axes of the conventional cell.", "The remaining notes are on the crystal's structure and ground state.", "The gap in r²SCAN+rVV10 is typically 20 to 30% too narrow, by our tests."], "caution": "The crystal's structure or ground state is in some doubt; see the notes after the results.", "values": {"electron_mass_mₑ": 0.75, "electron_masses_by_direction_mₑ": {"along a": 0.38, "along b": 1.1, "along c": 2.4}, "electron_density_of_states_mass_mₑ": 1.0, "effective_density_of_conduction_states_at_300_K_per_cm3": 2.5e+19, "conduction_bottom_at": "zone-boundary point k = (0, 1, 0)", "distance_to_the_next_conduction_band_eV": 0.0, "hole_mass_mₑ": 0.99, "hole_masses_by_direction_mₑ": {"along c": 0.38, "along a": 5.0, "along b": 6.5}, "hole_density_of_states_mass_mₑ": 2.5, "effective_density_of_valence_states_at_300_K_per_cm3": 9.8e+19, "valence_top_at": "Γ", "distance_to_the_next_valence_band_eV": 0.2}, "structure": {"cell": {"a": 4.211, "b": 14.071, "c": 14.222}, "sites": [["Ca", "4c", 0, 0.1158, 0.25], ["La", "8f", 0, 0.3663, 0.0742], ["Se", "4a", 0, 0, 0], ["Se", "4c", 0, 0.4736, 0.25], ["Se", "8f", 0, 0.2759, 0.6218]], "relaxed_in": "r²SCAN+rVV10", "starting_structure": "a calculated one from the Alexandria database"}, "ground_state": {"method": "r²SCAN+rVV10", "program": "dft", "energy_above_hull_meV_per_atom": 113, "magnetic_order": "none"}, "notes_on_the_results": {"notes": ["The remaining notes are on the crystal's structure and ground state.", "Another structure of this formula, one built by analogy with a form of SrLa₂Se₄, in space group I-42d, lies 108 meV per atom below the crystal."]}, "run_times": {"this_property": ["r²SCAN+rVV10 single point with band energies, 6 runs (14 atoms, 24 k-points): from 12 s (bands at 47 k-points) to 47 s (bands at 320 k-points) on 16 vCPUs (Intel Xeon), summing to 3.1 min.", "BoltzTraP2, band interpolation and Boltzmann transport (14 atoms, 8 bands, 520 irreducible k-points): 15 s on 4 vCPUs (AMD EPYC).", "Together these used 51 vCPU-minutes."]}}